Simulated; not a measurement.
{"formula": "YPt2Au3", "space_group": "Imm2", "property": "band gap", "method": {"name": "HSE06, without phonons or spin–orbit coupling", "program": "dft", "known_error": "In our tests HSE06 closed several narrow gaps, of up to 0.3 eV, and an optical one of 0.75 eV. A zero can also be false where the real crystal has a lower symmetry."}, "values": {"band_gap_eV": 0.0, "band_gap_with_spin_orbit_eV": null}, "structure": {"cell": {"a": 5.388, "b": 5.461, "c": 7.573}, "sites": [["Y", "2a", 0, 0, 0], ["Pt", "4d", 0, 0.2493, 0.3656], ["Au", "2b", 0, 0.5, 0.7392], ["Au", "4c", 0.2493, 0, 0.6147]], "relaxed_in": "r²SCAN", "starting_structure": "a calculated one, made by putting other elements into a structure from the Materials Project or the Crystallography Open Database and relaxing it with the learned potential PET-OMat"}, "ground_state": {"method": "r²SCAN", "program": "dft", "energy_above_hull_meV_per_atom": 7, "band_gap_eV": 0.0, "band_gap_with_spin_orbit_eV": 0.0, "magnetic_order": "none"}, "notes_on_the_results": {"notes": ["HSE06 with spin–orbit coupling wasn't run, since so plain a metal would have no gap with it either."]}, "run_times": {"this_property": ["HSE06 single point with band energies (6 atoms, 5×5×5 k-mesh, bands at 9 k-points): 53 s on 16 vCPUs (AMD EPYC)."]}}